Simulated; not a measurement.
{"formula": "Ag2Zn", "space_group": "P-3m1", "property": "optical response and colour of a metal", "method": {"name": "r²SCAN", "program": "dft", "known_error": "In our tests on 21 metals, its reflectance near 633 nm missed the measured one by 4 percentage points in the median, but by 19 to 28 in copper, TiN and AuAl₂, and in an earlier test by 38 in VN."}, "notes": ["The spectrum is that of independent particles, without local fields or spin–orbit coupling. The free electrons' damping isn't calculated, but taken as 0.1 eV. The transitions between bands are smeared by 0.1 eV, and their lifetimes, which would smooth peaks and dips, are left out.", "A reflectance is a flat surface's at normal incidence, and the colour is that of its mirror reflection in daylight. They and ε are means over polarisations. The film is free-standing and has that mean ε, and the sunlight is AM1.5G. The sphere is far smaller than the wavelength, and a value for a range is a mean over photon energy.", "r²SCAN puts the filled d bands of Ag too high, so any transitions from them begin too low, in a true metal by some tenths of an eV.", "The lowest plasmon is taken as the first energy at which ε₁ rises through zero with an ε₂ under 2, or under 5 if that zero is sharp."], "structure": {"cell": {"a": 4.45, "c": 2.844}, "sites": [["Ag", "2d", "1/3", "2/3", 0.2786], ["Zn", "1a", 0, 0, 0]], "relaxed_in": "r²SCAN", "starting_structure": "a calculated one from the Alexandria database"}, "values": {"unscreened_plasma_energy_of_free_electrons_eV": 9.27, "least_unscreened_plasma_energy_over_polarisations_eV": 8.68, "polarisation_of_plasmon_and_onset": "none, as they are those of the mean ε", "lowest_plasmon_eV": null, "interband_onset_eV": null, "reflectance_percent": {"450 nm": 72, "550 nm": 82, "633 nm": 88, "650 nm": 88}, "permittivity_at_633_nm": {"ε1": -18, "ε2": 5.9}, "interband_ε2": {"0.5 eV": 5.2, "0.75 eV": 1.3, "1 eV": 0.66, "1.25 eV": 2.1, "1.5 eV": 8.1, "2 eV": 4.5, "3 eV": 3.3, "5 eV": 3.7}, "plasmonic_quality_−ε1/ε2_at_633_nm": 3.2, "colour_CIELAB": {"L*": 92, "a*": 2, "b*": 8, "C*": 8}, "sunlight_absorbed_by_an_opaque_piece_percent": 15, "daylight_through_a_10_nm_film_percent": 43, "width_of_hyperbolic_range_eV": 0.0, "absorption_of_a_small_sphere_in_water_um2_per_um3": {"400 to 700 nm": 28, "700 to 1350 nm": 1.6}, "mean_interband_ε2_from_800_to_2500_nm": 2.7}, "ground_state": {"method": "r²SCAN", "program": "dft", "energy_above_hull_meV_per_atom": 31, "magnetic_order": "none"}, "notes_on_the_results": {"notes": ["The free electrons' plasma energy is 9.27 eV (9.6 across c and 8.7 along c). The mean ε₁ first rises through zero at 7.13 eV, but with an ε₂ of 2.0 that is too damped to count as a plasmon. With such a loss a zero counts only if its width is under a fifth of its energy, and this one's width is 4.13 eV. The mean ε has no plasmon up to 23 eV. By axis, the lowest plasmons are: 7.19 eV across c and none under 8 eV (a zero at 7.01 eV is too damped) along c.", "Up to 8 eV, the mean ε₂ of the transitions between bands has local peaks of 9.0 at 1.6 eV and 6.3 at 3.7 eV. It is already over 1 at 0.3 eV, the lowest energy that is looked at, so no onset is given. But it falls under 1 higher up. Counting only energies below 5 eV, it stays there longest from 0.83 eV, and that stretch ends at 1.15 eV.", "At 633 nm, by axis, ε is −19 + 4.1i across c and −16 + 9.4i along c. Depending on the polarisation, it reflects 92% across c and 80% along c, a contrast of 12 points.", "Between 0.5 and 5 eV, a small sphere of it in water absorbs with its most prominent peak at 3.04 eV, where its cross-section for each volume is 100 μm² per μm³ and ε is −3.7 + 2.5i for the polarisation that absorbs most. By 5 eV that cross-section has risen further, to 124. The sphere's plasmon needs ε₁ near −3.5 and a small ε₂.", "From 7.01 eV to 7.19 eV, ε₁ is negative for one polarisation and positive for another. But to count as hyperbolic it has to be larger in size than ε₂ in both, and no such range is 0.05 eV wide. Within that stretch it comes nearest at 7.10 eV, where ε is −0.10 + 2.0i across c and 0.10 + 2.1i along c.", "The remaining notes are on the crystal's structure and ground state.", "The crystal lies 31 meV per atom above another structure of this formula, one from Alexandria in space group P-62m."]}, "run_times": {"this_property": ["r²SCAN single point with independent-particle optics (3 atoms, 1,500 k-points, 42 bands, k·p interpolation between the k-points): 50 s on 4 vCPUs (Intel Xeon)."]}}